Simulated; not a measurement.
{"formula": "La8CoPdPt2", "space_group": "P2/m", "property": "magnetic ground state among collinear orders", "method": {"name": "r²SCAN", "program": "dft", "known_error": "On metals of V to Ni other than oxides and halides in our tests, it told rightly whether a magnet has a net moment or is an antiferromagnet in 82 of 96, made strong magnets' net moments 14% too large on average, and gave moments to 13 of 22 that have no magnetic order. Its competing phases and elements may have used any of our builds. Put on one zero, their energies agreed within 0.13 meV per atom in nine of ten, but about one magnetic run in fifty ended in another state."}, "notes": ["The moments are spins alone, and a site's is that within a sphere whose radius is about 0.4 of its atom's shortest bond.", "The values with spin–orbit coupling rest on a further run, with no atom moved and the spins started along c. All the others leave it out.", "The polarisation is averaged over about 0.1 eV.", "Moments that are too large can reverse the polarisation's sign, as they do in iron.", "r²SCAN puts the magnetic metals Cr, Fe and Co too low in energy beside many of their compounds, so one that has been made can seem unstable, most of all where that element is among its competing phases.", "In our tests r²SCAN made most magnetic metals' net moments too large, a few by over half. A weak moment can be several times too large, and even a large one may not be real."], "caution": "Some of these results are doubtful; see the notes after them.", "values": {"magnetic_order": "ferromagnetic", "kind_of_order_is_decided_in_this_method": false, "net_moment_μB_per_formula_unit": 0.64, "magnetisation_T": 0.019, "site_moments_μB": {"Co": 0.22}, "spin_polarisation_at_fermi_level_percent": 1, "with_spin_orbit": {"sizes_of_spin_moments_μB": {"Co": 0.21}, "net_spin_moment_μB_per_formula_unit": 0.64}, "without_it_on_the_same_k_points": {"sizes_of_spin_moments_μB": {"Co": 0.22}, "net_spin_moment_μB_per_formula_unit": 0.64}, "list_of_orders": [{"order": "parallel spins", "energy_meV_per_magnetic_atom": 0}, {"order": "no moments", "energy_meV_per_magnetic_atom": 14.8}]}, "structure": {"cell": {"a": 6.245, "b": 8.875, "c": 6.97, "beta": 89.65}, "sites": [["La", "2m", 0.3801, 0, 0.7487], ["La", "2n", 0.4009, 0.5, 0.7486], ["La", "4o", 0.109, 0.232, 0.2354], ["Co", "1a", 0, 0, 0], ["Pd", "1b", 0, 0.5, 0], ["Pt", "2l", 0.5, 0.2504, 0.5]], "relaxed_in": "r²SCAN", "starting_structure": "a calculated one from the Alexandria database"}, "ground_state": {"method": "r²SCAN", "program": "dft", "energy_above_hull_meV_per_atom": 102}, "notes_on_the_results": {"notes": ["By their coarse meshes of k-points, the list's energies can be several meV off.", "The magnetic order is undecided, since a rougher run with opposed spins, which are slight within the atomic spheres, ended near or below parallel spins and wasn't followed up. The values are for the lowest of the other states. DFT often gives a metal weak moments that the real one lacks, so this one's may not be real.", "No state is clearly lower than this one, of those found from 13 collinear starts. The list's distances and energies, per Co, are from rougher runs with fewer k-points, on the structure relaxed from parallel spins. With the full k-points, and relaxed only where that promised a gain, the best other state lies 10.0 meV per Co higher. One rougher run, whose opposed spins are slight within the atomic spheres, ended 1.8 meV per Co above parallel spins, and isn't counted among the other states. So parallel spins may lead by less or not at all."]}}